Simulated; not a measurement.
{"formula": "BaInF6", "space_group": "P2/c", "property": "refractive index and optical absorption", "method": {"name": "r²SCAN by independent particles, moved to HSE06's gap, without excitons, local fields, phonons or spin–orbit coupling", "program": "dft", "known_error": "We have no test on magnets, and in our tests on 54 other crystals with direct gaps over 1.2 eV, it missed the refractive index measured below the gap by 3% on average."}, "notes": ["Spin–orbit coupling, which is left out, may change the gap and this spectrum.", "The onsets share the error of HSE06's gap. We have no test on such magnets, and in our tests on 44 magnetic insulators of 3d metals HSE06 missed the measured gap by 0.7 eV on average.", "The remaining notes are on the crystal's structure and ground state.", "Where the moments lie on non-metals, the gap in r²SCAN can be far narrower than a hybrid functional's.", "r²SCAN can choose the wrong magnetic order, or give one to a crystal that really has none."], "caution": "Some of these results are doubtful; see the notes after them.", "structure": {"cell": {"a": 4.73, "b": 7.811, "c": 6.702, "beta": 97.64}, "sites": [["Ba", "2e", 0, 0.2233, 0.25], ["In", "2f", 0.5, 0.7561, 0.25], ["F", "4g", 0.1494, 0.4233, 0.6627], ["F", "4g", 0.2164, 0.0659, 0.6233], ["F", "4g", 0.4436, 0.2932, 0.0409]], "relaxed_in": "r²SCAN", "starting_structure": "a calculated one from the Alexandria database"}, "values": {"refractive_index_at_long_wavelengths": 1.61, "electronic_permittivity": 2.6, "refractive_index_at_589_nm": 1.67, "refractive_index_at_589_nm_by_polarisation": {"at 42° from c": 1.52, "along b": 1.55, "at 34° from a": 1.92}, "birefringence_at_long_wavelengths": 0.294, "birefringence_at_589_nm": 0.404, "abbe_number": 9.9, "onset_of_direct_absorption_at_1_per_μm_eV": 3.14, "onset_above_band_gap_eV": 0.07, "onset_of_direct_absorption_at_10_per_μm_eV": 3.19, "direct_absorption_at_589_nm_per_μm": 0, "efficiency_of_an_ideal_solar_cell_0.5_μm_thick_by_direct_absorption_percent": 3.1}, "ground_state": {"method": "r²SCAN", "program": "dft", "energy_above_hull_meV_per_atom": 91, "magnetic_order": "antiferromagnetic", "kind_of_order_is_decided_in_this_method": false}, "notes_on_the_results": {"notes": ["Every transition is moved up by 1.70 eV, which makes the least direct gap 3.14 eV, as in HSE06. The band gap in HSE06 is 3.07 eV, and without phonons nothing is absorbed between the two.", "The transition across r²SCAN's least direct gap is weak: its Kane energy 2|p|²/m is 0.04 eV, as a mean over polarisations. Several states lie at each end, and the Kane energy is summed over those at one end. No transition at that point up to 3.0 eV higher has a mean Kane energy of 1 eV. But absorption is strong just above that gap, so the transition across the least direct gap doesn't describe the edge.", "The polarisations' onsets lie close together: their spread, from where one reaches 1 per μm to where all do, is 0.03 eV.", "Up to 10 eV, the mean ε₂, smoothed by 0.1 eV, has peaks of 2.1 at 3.7 eV, 0.94 at 5.0 eV, 0.72 at 5.5 eV and 1.0 at 9.7 eV.", "Sunlight (AM1.5G) offers 1.5 mA/cm² above the band gap of 3.07 eV, of which a film 500 nm thick on a mirror, with no reflection at its front, absorbs 1.2 by direct transitions. With only the radiative loss of a perfect absorber with that gap, a film's efficiency would be 3.1%. That is as uncertain as the absorption near the edge.", "The shift exceeds the gap that it corrects, so the strength of the absorption near the edge is uncertain. Where that absorption is strong, the index is uncertain too, even at long wavelengths. In a magnet one shift for all transitions is crude, and those within an ion's own shell, which colour many such crystals, are missing.", "The remaining notes are on the crystal's structure and ground state.", "The crystal's relaxation began in space group R-3m with 8 atoms in the primitive cell, and didn't keep that symmetry.", "Against the structure on which the magnetic orders were first compared, the lowest one's relaxation strains the crystal by up to 6.1% and shifts atoms by up to 0.35 Å."]}, "run_times": {"this_property": ["HSE06 single point with band energies (32 atoms, 18 k-points, bands at 8 k-points, spin-polarised): 83 s on 16 vCPUs (AMD EPYC).", "r²SCAN single point with independent-particle optics (32 atoms, 224 k-points, 252 bands, k·p interpolation between the k-points, spin-polarised): 5.0 min on 16 vCPUs (AMD EPYC).", "r²SCAN single point with independent-particle optics (32 atoms, 224 k-points, 1 k-point for the optics, 62 empty bands, spin-polarised): 95 s on 16 vCPUs (AMD EPYC).", "Together these used 2.1 vCPU-hours."]}}